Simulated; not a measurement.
{"formula": "C11H17Br2InN4OS", "space_group": "P-1", "property": "Bader charges", "method": {"name": "r²SCAN+rVV10, with Bader's analysis of the density", "program": "our DFT code", "known_error": "In our tests on over 100 crystals, our DFT code's and VASP's mean charges of an element differed by 0.01 e in the median, and by about 0.3 e at most, in perchlorates, where our DFT code's match a calculation with all the electrons."}, "notes": ["Sites are numbered by element in the order of the structure's list, and are given only where an element's atoms differ by 0.05 e or more.", "A Bader charge is not an oxidation state: in a salt it's usually smaller, and in an alloy it also counts how the atoms share the space.", "Our own script averages the atoms' charges, and gives any maximum of the density on a bond between two like atoms of a non-metal or metalloid to those atoms.", "The remaining notes are on the crystal's structure and ground state.", "In a crystal of molecules, the gap in r²SCAN+rVV10 was typically 35 to 45% narrower than by G₀W₀ in our tests."], "values": {"mean_charges_e": {"N": -1.05, "H": 0.09, "In": 1.65, "C": 0.34, "O": -1.2, "S": -0.27, "Br": -0.62}, "charges_of_unlike_sites_e": {"N1": -0.88, "N2": -0.71, "N3": -1.37, "N4": -1.25, "H1": 0.08, "H2": 0.07, "H3": 0.05, "H4": 0.11, "H5": 0.05, "H6": 0.05, "H7": 0.04, "H8": 0.03, "H9": 0.04, "H10": 0.09, "H11": 0.06, "H12": 0.05, "H13": 0.6, "H14": 0.09, "H15": 0.04, "H16": 0.08, "H17": 0.04, "C1": 0.63, "C2": -0.03, "C3": 0.97, "C4": 0.5, "C5": 0.54, "C6": 0.34, "C7": -0.02, "C8": 0.33, "C9": 0.01, "C10": 0.44, "C11": -0.01, "Br1": -0.6, "Br2": -0.65}, "mean_basin_volumes_Å3": {"N": 12.2, "H": 6.2, "In": 14.3, "C": 9.5, "O": 14.0, "S": 28.7, "Br": 40.7}}, "structure": {"cell": {"a": 7.063, "b": 9.985, "c": 12.24, "alpha": 82.76, "beta": 75.5, "gamma": 72.39}, "sites": [["N", "2i", -0.0004, 0.3955, 0.2355], ["N", "2i", 0.0809, 0.5194, 0.679], ["N", "2i", 0.1641, 0.2059, 0.0767], ["N", "2i", 0.2493, 0.4873, 0.4966], ["H", "2i", 0.0451, 0.6449, 0.1899], ["H", "2i", 0.091, 0.3359, 0.5617], ["H", "2i", 0.1304, 0.6268, 0.0418], ["H", "2i", 0.2083, 0.0088, 0.0237], ["H", "2i", 0.233, 0.6207, 0.3494], ["H", "2i", 0.2498, 0.0447, 0.4638], ["H", "2i", 0.3046, 0.5646, 0.1289], ["H", "2i", 0.3502, 0.2812, 0.5674], ["H", "2i", 0.3801, 0.9192, 0.3597], ["H", "2i", 0.3338, 0.4706, 0.9296], ["H", "2i", 0.3965, 0.4466, 0.3299], ["H", "2i", 0.2815, 0.2956, 0.4353], ["H", "2i", 0.3959, 0.1623, 0.2519], ["H", "2i", 0.4137, 0.0539, 0.8334], ["H", "2i", 0.4725, 0.5713, 0.3868], ["H", "2i", 0.4812, 0.2898, 0.7865], ["H", "2i", 0.4932, 0.9649, 0.6087], ["In", "2i", 0.0307, 0.8246, 0.7493], ["C", "2i", 0.107, 0.4368, 0.1415], ["C", "2i", 0.1474, 0.5764, 0.1245], ["C", "2i", 0.1714, 0.5748, 0.5821], ["C", "2i", 0.1949, 0.3349, 0.0535], ["C", "2i", 0.2403, 0.1095, -0.0007], ["C", "2i", 0.2422, 0.3415, 0.5167], ["C", "2i", 0.3095, 0.3674, 0.9482], ["C", "2i", 0.3428, 0.5346, 0.3844], ["C", "2i", 0.3553, 0.1353, 0.8934], ["C", "2i", 0.361, 0.0251, 0.3834], ["C", "2i", 0.3906, 0.2664, 0.8682], ["O", "2i", 0.285, 0.1276, 0.3001], ["S", "2i", 0.1976, 0.7448, 0.5536], ["Br", "2i", 0.0162, 0.9109, 0.2621], ["Br", "2i", 0.3541, 0.7514, 0.8463]], "relaxed_in": "r²SCAN+rVV10", "starting_structure": "a measured one from the Crystallography Open Database"}, "ground_state": {"method": "r²SCAN+rVV10", "program": "our DFT code", "energy_above_hull_meV_per_atom": 209, "magnetic_order": "none"}, "run_times": {"this_property": ["Our DFT code, r²SCAN+rVV10 single point with Bader charges (74 atoms, 60 k-points): 49 s on 16 vCPUs (AMD EPYC)."]}}